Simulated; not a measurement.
{"formula": "CaAuZn2Ga", "space_group": "Imm2", "property": "orbital make-up of the electronic states", "method": {"name": "r²SCAN, with Löwdin's projections of the states", "program": "our DFT code", "known_error": "In our tests on 61 crystals, our DFT code and VASP agreed within 0.05 eV on a centre and 1 point on a share nine times in ten, but another choice of orbitals often changes a share by 10 to 60% of itself, and typically moves a centre by 0.1 eV, or by 0.3 for an early metal's d and 0.7 for a metal's p."}, "notes": ["Our DFT code projects the states on free atoms' orbitals, made orthogonal by Löwdin's method, and our own script averages over energy, so counts and shares are approximate.", "A shell's centre is the mean energy of the middle 80% of its filled states, over all its element's atoms, and its marks are the means around their 10% and 90% points. Its count includes its share of the bonds, so a formally empty shell has one too.", "In our tests against measurement (in arXiv:1505.05245 and arXiv:2007.11150), r²SCAN put the d states of Zn and Cd 1.6 to 3.2 eV too high.", "Energies are from the Fermi level, and states are counted down to −12 eV, or −17 for Zn 3d, Ga 4s and Ga 4p. A shell may have gaps between its marks, so its centre is a mean and needn't be a level. Weight in a distant band can pull a mark far out, and the centre too.", "Densities of states are of both spins, and are converged to about 5%, except beside narrow peaks and in dips. Those at the Fermi level are averaged over about 0.1 eV, so beside a steep edge they take in its tail.", "The rest of the states lies in shells that aren't named, such as most elements' outer s, or in no orbital, as between the atoms. Most metals' empty p shells aren't projected on, so their neighbours' counts and shares take in part of that weight.", "The empty d shell of Ca is projected on for the shares, and not for the counts.", "The d shell of Ca is wide enough to take in part of the neighbours' states, so its weight at the Fermi level can be too high.", "These states are calculated without spin–orbit coupling, which would split Au 5d."], "values": {"filled_shells": {"Au 5d": {"electrons_per_atom": 9.7, "centre_eV": -5.03, "lower_mark_eV": -6.3, "upper_mark_eV": -4.0}, "Zn 3d": {"electrons_per_atom": 10.0, "centre_eV": -7.53, "lower_mark_eV": -7.9, "upper_mark_eV": -6.9}, "Ga 4s": {"electrons_per_atom": 1.6, "centre_eV": -6.29, "lower_mark_eV": -9.2, "upper_mark_eV": -1.9}, "Ga 4p": {"electrons_per_atom": 3.1, "centre_eV": -2.95, "lower_mark_eV": -7.0, "upper_mark_eV": -0.4}}, "states_at_the_fermi_level_per_eV_per_atom": 0.43, "mean_states_per_eV_per_atom_in_ranges_from_the_fermi_level": {"−1.5 to 0 eV": 0.38, "−0.3 to 0 eV": 0.47, "0 to 0.3 eV": 0.41, "0 to 1.5 eV": 0.35}, "shares_at_the_fermi_level_percent": {"Ga 4p": 31, "Ca 3d": 24, "Au 5d": 4, "Ga 4s": 2, "Zn 3d": 1, "the rest": 37}, "states_at_the_fermi_level_per_eV_per_atom_of_its_element": {"Ca 3d": 0.51, "Au 5d": 0.091, "Zn 3d": 0.011, "Ga 4s": 0.049, "Ga 4p": 0.68}}, "structure": {"cell": {"a": 4.164, "b": 4.165, "c": 11.176}, "sites": [["Ca", "2a", 0, 0, 0], ["Au", "2a", 0, 0, 0.3901], ["Zn", "2a", 0, 0, 0.6169], ["Zn", "2b", 0, 0.5, 0.2459], ["Ga", "2b", 0, 0.5, 0.7474]], "relaxed_in": "r²SCAN", "starting_structure": "a calculated one from the Alexandria database"}, "ground_state": {"method": "r²SCAN", "program": "our DFT code", "energy_above_hull_meV_per_atom": 49, "magnetic_order": "none"}, "notes_on_the_results": {"notes": ["Within 1.5 eV of the Fermi level the density of states, per eV and atom and averaged over about 0.1 eV, is highest (0.49) at −0.30 eV. Within 1.5 eV of the Fermi level it is lowest (0.27) at the upper end of that range."]}, "run_times": {"this_property": ["Our DFT code, r²SCAN single point with density of states, 2 runs (5 atoms, 9×9×9 k-mesh, 17×17×17 k-mesh for the density of states): 25 to 30 s each on 16 vCPUs (AMD EPYC).", "Of these, the runs added for the analysis of the shells (methods run: r²SCAN) used 8.0 vCPU-minutes.", "Of these, the runs added for the analysis of the Fermi level (methods run: r²SCAN) used 6.7 vCPU-minutes.", "A calculation may also rest on runs that weren't added for it."]}}